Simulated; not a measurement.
{"reaction": "[VO(H₂O)₅]²⁺ + C₂H₄O₇P₂⁴⁻ ⇌ [VO(C₂H₅O₇P₂)(OH)(H₂O)₂]²⁻ + 2 H₂O", "what": "Binding of C₂H₄O₇P₂⁴⁻, to give V(IV) with 1 × 1-hydroxyethane-1,1-diphosphonate, at a net charge of −2", "ligand": {"name": "1-hydroxyethane-1,1-diphosphonate", "as_a_neutral_molecule": "C₂H₈O₇P₂", "SMILES_without_its_movable_protons,_and_with_its_donors_numbered": "[O-:1]P([O-:2])(=[O:3])C(C)([O-:7])P([O-:4])([O-:5])=[O:6]"}, "about": "An equilibrium in water at 25 °C and infinite dilution, of the sort that decides what wet etches, cleans and polishes dissolve and keep in solution. A complex here has one central atom, and is given in its lowest form found, with whatever number of bound waters that has. Ions and ligands are crossed to fill series, so many of these species would really precipitate, polymerise or react further, or form too slowly to be seen, and none of that is considered.", "series": ["Binding of C₂H₄O₇P₂⁴⁻, to give M(IV) with 1 × 1-hydroxyethane-1,1-diphosphonate, at a net charge of −2", "Binding of L, with a charge of −4, to give V(IV) with 1 × L, at a net charge of −2", "Binding of C₂H₄O₇P₂⁴⁻, to give V(IV) with n × 1-hydroxyethane-1,1-diphosphonate, at a net charge of +2 − 4n"], "method": {"solvent": "There are two models of the water, both inside a continuum. The fuller one gives each solute 12 explicit outer waters, beyond any that are bound to its centre. The other has no outer waters. The continuum has no hydrogen bonds, and hydrates small or highly charged ions too weakly, so without outer waters a reaction that neutralises charge is often too favourable by many powers of ten.", "structures": "The learned potential OrbMol-v2, with a cheap continuum and corrections from DFT, searched the number of bound waters, the donors, the protons' places, the shape and the conformation. The lowest forms were then relaxed in B3LYP-D4 by PySCF, in C-PCM water with SMD's radii, with def2-SVP on H to F, def2-TZVP on heavier atoms (less the main groups' f functions), and diffuse functions on N, chalcogens and halogens. They were ranked by their free energy in ωB97M-V, the main method, less 8 kJ/mol for each bound water, which is our estimate of its gain from outer waters. The lowest was given outer waters, as were any close second and any likely form with one or two more bound waters, which may last only among outer ones. The lowest of those was then taken, by that method and the potential's vibrations, or by DFT's own where those were in doubt. It's used in every method. The model with no outer waters uses the form from which that cluster was begun, which needn't be its own lowest. Except under its clusters, a species is described below as it is with no outer waters.", "outer_waters": "The learned potential searched about 250 arrangements of the outer waters on that form, and B3LYP-D4 relaxed the whole of the likeliest cluster in which the solute keeps its protons and ligands. Its vibrations are from one-sided differences of DFT's forces, less the potential's estimate of their anharmonic error. A solute X has the chemical potential of X(H₂O)₁₂, less that of (H₂O)₁₂ at a twelfth of the liquid's concentration. One minimum so stands for the liquid's many arrangements. Bound waters may come off as it relaxes, which leaves more than 12 outer ones, and those further ones are subtracted at water's own chemical potential. The solute's conformation isn't searched again among the waters, so it may keep an inner hydrogen bond that they would really open. A free ligand, or an ion with only water's ligands, usually has the mean of two or three independent searches. Any CCSD(T) value with outer waters is ωB97M-V's, plus what CCSD(T) changes in the reaction without them, in which each proton is for this counted as H₃O⁺ less H₂O. There is none if a species has another form among the waters.", "free_energies": "All methods share the terms for nuclear motion: a rigid rotor with B3LYP-D4's unscaled harmonic vibrations, from differences of its forces, with Grimme's free-rotor entropy for modes under about 100 cm⁻¹. Small imaginary wavenumbers, which waters' nearly free turns often give, count as real. The terms include the spin's multiplicity and the symmetry number, which for a complex and its clusters is that of its donors on the nearest ideal polyhedron, halved if it's chiral and its ligand isn't. A linear complex has the whole molecule's, if that is larger. Other forms, conformers and orbital degeneracy aren't counted. Solutes are at 1 mol/L, and water is the pure liquid.", "stand_ins": "So it searched again, with a closed-shell element standing in for the centre, for the forms and outer waters of [VO(C₂H₅O₇P₂)(OH)(H₂O)₂]²⁻. DFT relaxed both results with the real element, and the second was taken if it was clearly lower or a new form.", "energies": "Final energies are single points by PySCF, in the def2-TZVPD basis with density fitting, in SMD's continuum of water at 25 °C, with SMD18's radii for Br and I and at least 2 Å for each metal. Elements past Kr have def2's scalar-relativistic core potentials, and there is no other relativity, no spin–orbit coupling and no counterpoise correction. The second continuum is C-PCM, with 1.2 times the van der Waals radii (1.32 Å for H, and at least 2.4 Å for metals) and no surface tensions. The values in a vacuum are on the same structures. There most ions with two or more negative charges don't bind their last electrons, which only the basis holds in. Open shells are unrestricted. Several fillings of the centre's open shell were tried where its levels lie close.", "water": "With outer waters, a water molecule's chemical potential is the step from (H₂O)₁₂ to (H₂O)₁₃, by the means of about 16 searches of each. Without them, it's that of one molecule in the continuum, at 55.34 mol/L.", "properties": "Charges, spins and Wiberg's bond orders are of ωB97M-V's orbitals in SMD, in intrinsic atomic orbitals that are built on the free atoms' Hartree–Fock orbitals. The frontier levels are that calculation's too, where the lowest empty one is often a diffuse state, and the dipole is about the centre of mass.", "tests": "Of 464 species that were searched again with twice the starts, 13 came out over 14 kJ/mol lower with outer waters, which is 2.5 powers of ten in a constant, and 13 as much higher. The largest fall was 25 kJ/mol. Of 925 searches of outer waters on ions that had several, 1 ended over 25 kJ/mol above their middle one, or the lower of two. Such a stray is left out, but wouldn't be noticed in a complex with a ligand, which nearly always has only one. In 189 reactions with no outer waters, ωB97M-V/def2-QZVPPD was 2.9 kJ/mol from the main method on average (4.2% of their free energies' mean size). In 189 reactions with no outer waters, ωB97M-V by Psi4 was 0.9 kJ/mol from the main method on average (1.3% of their free energies' mean size).", "runs": "The runs below include those on rival forms, whose warnings needn't apply to the forms that are used."}, "doubts": ["Some of these results are doubtful; see the notes after them."], "results": [{"model": "with 12 outer waters", "equation": "[VO(H₂O)₅]²⁺ + C₂H₄O₇P₂⁴⁻ ⇌ [VO(C₂H₅O₇P₂)(OH)(H₂O)₂]²⁻ + 2 H₂O", "known_error": "Against 553 binding constants that were measured, or follow from measured constants, ωB97M-V's values with 12 outer waters were 2.5 powers of ten off on average (50% of their mean size), with a mean error of +1.8. The other methods' average misses were: PBE0-D3(BJ) 3.3, r²SCAN-D4 2.9, CCSD(T) 2.5 (on 131). Between like-charged cases that differ only in the ion or the ligand, the 2741 changes were off by 67% of their measured mean size, and 92% of the 1754 of a power of ten or more had the right sign. Within one oxidation state, the 2708 changes were off by 67% of their measured mean size, and 92% of the 1736 of a power of ten or more had the right sign. The check of ωB97M-V, whose marks were 2 powers of ten, 50% and 85%, was missed. For the 172 with a ligand that we class, like this one, as binding by two donors, the mean error was +2.3, with a standard deviation of 1.8. For the 20 with this case's charges, the mean error was +9.3, with a standard deviation of 4.6. For the 6 with this ion, the mean error was +0.5, with a standard deviation of 1.4. For the 5 with this ligand, the mean error was +2.5, with a standard deviation of 1.8.", "scatter": "Independent searches of one solute's outer waters scatter by about 6 kJ/mol, which here is a standard deviation of about 1.3 in the value.", "log₁₀ K of binding": {"ωB97M-V": 19.3, "PBE0-D3(BJ)": 21.2, "r²SCAN-D4": 19.8}, "agreement": "The 3 methods agree in sign, and span 1.9, or 10% of ωB97M-V's value. They share the structures and the model of the water, whose errors aren't in that spread."}, {"model": "with no outer waters", "equation": "[VO(H₂O)₅]²⁺ + C₂H₄O₇P₂⁴⁻ ⇌ [VO(C₂H₅O₇P₂)(OH)(H₂O)₂]²⁻ + 2 H₂O", "known_error": "Against 553 binding constants that were measured, or follow from measured constants, ωB97M-V's values with no outer waters were 9.3 powers of ten off on average (185% of their mean size), with a mean error of +9.3. The other methods' average misses were: PBE0-D3(BJ) 10.0, r²SCAN-D4 10.1, LC-ωPBE-D3(BJ) 10.4, CCSD(T) 9.1 (on 188). Between like-charged cases that differ only in the ion or the ligand, the 2741 changes were off by 121% of their measured mean size, and 93% of the 1754 of a power of ten or more had the right sign. Within one oxidation state, the 2708 changes were off by 120% of their measured mean size, and 93% of the 1736 of a power of ten or more had the right sign. The check of ωB97M-V, whose marks were 2 powers of ten, 50% and 85%, was missed. For the 172 with a ligand that we class, like this one, as binding by two donors, the mean error was +9.8, with a standard deviation of 4.6. For the 20 with this case's charges, the mean error was +22.1, with a standard deviation of 4.2. For the 6 with this ion, the mean error was +13.8, with a standard deviation of 3.5. For the 5 with this ligand, the mean error was +17.5, with a standard deviation of 4.3.", "log₁₀ K of binding": {"ωB97M-V": 42.0, "PBE0-D3(BJ)": 45.0, "r²SCAN-D4": 44.6, "LC-ωPBE-D3(BJ)": 43.2}, "agreement": "The 4 methods agree in sign, and span 3.0, or 7% of ωB97M-V's value. They share the structures and the model of the water, whose errors aren't in that spread.", "in_another_continuum": {"ωB97M-V in C-PCM": 64.3}}], "free_energy's_parts_kJ_per_mol": {"ωB97M-V energy in a vacuum": -3476.8, "ωB97M-V SMD solvation": 3241.4, "B3LYP-D4 nuclear motion, with spin and symmetry": -4.2, "total with no outer waters": -239.6, "ωB97M-V change to the model with outer waters": 129.4, "total with 12 outer waters": -110.2}, "second_search": {"about": "The species were searched again, with twice the starts and other random numbers, and their outer waters once more. The record's other values are the first search's.", "equation": "[VO(H₂O)₅]²⁺ + C₂H₄O₇P₂⁴⁻ ⇌ [VO(C₂H₅O₇P₂)(OH)(H₂O)₂]²⁻ + 2 H₂O", "ωB97M-V's log₁₀ K of binding": {"with 12 outer waters": 16.6, "with no outer waters": 40.2}, "ωB97M-V_free_energy_above_the_first_search's_form_with_no_outer_waters_kJ_per_mol": {"[VO(H₂O)₅]²⁺": 1.4, "C₂H₄O₇P₂⁴⁻": 0.1, "[VO(C₂H₅O₇P₂)(OH)(H₂O)₂]²⁻": 11.5}}, "species": [{"species": "[VO(H₂O)₅]²⁺", "spin": "doublet", "spins_tried": ["doublet"], "ωB97M-V_⟨S²⟩": 0.769, "coordination_number": 6, "shape": "octahedral", "opposite_each_other": ["H₂O and H₂O", "H₂O and H₂O", "H₂O and O"], "bonds_to_the_centre": [{"donor": "O", "B3LYP-D4_lengths_Å": [1.573], "ωB97M-V_bond_orders": [2.19]}, {"donor": "H₂O", "B3LYP-D4_lengths_Å": [2.045, 2.05, 2.056, 2.06, 2.234], "ωB97M-V_bond_orders": [0.35, 0.34, 0.34, 0.34, 0.18]}], "ωB97M-V_charges_e": {"V": 1.46, "H₂O, on average": 0.19, "O": -0.43}, "ωB97M-V_spin_on_the_centre": 1.16, "most_positive_proton": {"on": "O", "ωB97M-V_charge_e": 0.454, "B3LYP-D4_bond_length_Å": 0.973}, "ωB97M-V_levels_eV": {"highest filled": -10.952, "lowest empty": -0.241}, "ωB97M-V_dipole_D": 12.25, "ωB97M-V_SMD_solvation_energy_kJ_per_mol": -1002.0, "B3LYP-D4_zero_point_energy_kJ_per_mol": 335.9, "symmetry_number": 4, "searched": {"relaxations by the learned potential": 396, "constitutions ranked by DFT": 13, "forms that DFT began to relax": 12}, "other_forms": [{"form": "[VO(H₂O)₄]²⁺", "spin": "doublet", "shape": "square pyramidal", "donors": {"H₂O": 4, "O": 1}, "free_energy_above_it_with_no_outer_waters_kJ_per_mol": {"ωB97M-V": 27.4, "PBE0-D3(BJ)": 23.2, "r²SCAN-D4": 28.2, "LC-ωPBE-D3(BJ)": 22.7}}], "its_clusters_with_outer_waters": [{"hydrogen_bonds_given_to_the_outer_waters": 10, "hydrogen_bonds_taken_from_them": 0, "ωB97M-V_charge_on_them_e": 0.78, "B3LYP-D4_bonds_to_the_centre_Å": {"O": [1.588], "H₂O": [2.02, 2.03, 2.058, 2.071, 2.228]}, "ωB97M-V_chemical_potential_less_that_with_no_outer_waters_kJ_per_mol": -55.7}, {"hydrogen_bonds_given_to_the_outer_waters": 9, "hydrogen_bonds_taken_from_them": 1, "ωB97M-V_charge_on_them_e": 0.7, "B3LYP-D4_bonds_to_the_centre_Å": {"O": [1.583], "H₂O": [2.028, 2.031, 2.039, 2.042, 2.388]}, "ωB97M-V_chemical_potential_less_that_with_no_outer_waters_kJ_per_mol": -37.8}, {"hydrogen_bonds_given_to_the_outer_waters": 10, "hydrogen_bonds_taken_from_them": 2, "ωB97M-V_charge_on_them_e": 0.74, "B3LYP-D4_bonds_to_the_centre_Å": {"O": [1.584], "H₂O": [2.012, 2.02, 2.05, 2.074, 2.325]}, "ωB97M-V_chemical_potential_less_that_with_no_outer_waters_kJ_per_mol": -48.5}]}, {"species": "C₂H₄O₇P₂⁴⁻", "spin": "singlet", "the_ligands'_movable_protons_are_on": {"alcohol O": 1}, "most_positive_proton": {"on": "O", "ωB97M-V_charge_e": 0.375, "B3LYP-D4_bond_length_Å": 0.977}, "ωB97M-V_most_negative_donor's_charge_e": -1.23, "ωB97M-V_levels_eV": {"highest filled": -8.536, "lowest empty": 1.24}, "ωB97M-V_dipole_D": 9.44, "ωB97M-V_SMD_solvation_energy_kJ_per_mol": -3119.6, "B3LYP-D4_zero_point_energy_kJ_per_mol": 216.3, "symmetry_number": 1, "searched": {"relaxations by the learned potential": 264, "constitutions ranked by DFT": 2, "forms that DFT began to relax": 5}, "its_clusters_with_outer_waters": [{"hydrogen_bonds_given_to_the_outer_waters": 0, "hydrogen_bonds_taken_from_them": 15, "ωB97M-V_charge_on_them_e": -1.2, "ωB97M-V_chemical_potential_less_that_with_no_outer_waters_kJ_per_mol": -110.8}, {"hydrogen_bonds_given_to_the_outer_waters": 0, "hydrogen_bonds_taken_from_them": 14, "ωB97M-V_charge_on_them_e": -1.15, "ωB97M-V_chemical_potential_less_that_with_no_outer_waters_kJ_per_mol": -105.7}, {"hydrogen_bonds_given_to_the_outer_waters": 0, "hydrogen_bonds_taken_from_them": 15, "ωB97M-V_charge_on_them_e": -1.21, "ωB97M-V_chemical_potential_less_that_with_no_outer_waters_kJ_per_mol": -111.9}]}, {"species": "[VO(C₂H₅O₇P₂)(OH)(H₂O)₂]²⁻", "spin": "doublet", "spins_tried": ["doublet"], "ωB97M-V_⟨S²⟩": 0.762, "coordination_number": 6, "shape": "distorted octahedral", "opposite_each_other": ["H₂O and O", "H₂O and phosphoryl O of C₂H₅O₇P₂", "OH and phosphoryl O of C₂H₅O₇P₂"], "bonds_to_the_centre": [{"donor": "phosphoryl O of C₂H₅O₇P₂", "B3LYP-D4_lengths_Å": [1.976, 2.008], "ωB97M-V_bond_orders": [0.44, 0.41]}, {"donor": "O", "B3LYP-D4_lengths_Å": [1.608], "ωB97M-V_bond_orders": [1.95]}, {"donor": "OH", "B3LYP-D4_lengths_Å": [1.909], "ωB97M-V_bond_orders": [0.62]}, {"donor": "H₂O", "B3LYP-D4_lengths_Å": [2.133, 2.476], "ωB97M-V_bond_orders": [0.27, 0.11]}], "ωB97M-V_charges_e": {"V": 1.4, "C₂H₅O₇P₂": -2.34, "O": -0.63, "OH": -0.58, "H₂O, on average": 0.08}, "ωB97M-V_spin_on_the_centre": 1.09, "the_ligands'_movable_protons_are_on": {"alcohol O": 1, "phosphoryl O": 1}, "most_positive_proton": {"on": "O", "ωB97M-V_charge_e": 0.435, "B3LYP-D4_bond_length_Å": 0.972}, "ωB97M-V_levels_eV": {"highest filled": -9.146, "lowest empty": 0.747}, "ωB97M-V_dipole_D": 10.24, "ωB97M-V_SMD_solvation_energy_kJ_per_mol": -818.7, "B3LYP-D4_zero_point_energy_kJ_per_mol": 428.9, "symmetry_number": 0.5, "searched": {"relaxations by the learned potential": 616, "constitutions ranked by DFT": 64, "forms that DFT began to relax": 18}, "other_forms": [{"form": "[VO(C₂H₅O₇P₂)(OH)(H₂O)]²⁻", "spin": "doublet", "shape": "square pyramidal", "donors": {"phosphoryl O of C₂H₅O₇P₂": 2, "OH": 1, "O": 1, "H₂O": 1}, "the_ligands'_movable_protons_are_on": {"phosphoryl O": 1, "alcohol O": 1}, "free_energy_above_it_with_no_outer_waters_kJ_per_mol": {"ωB97M-V": 4.6, "PBE0-D3(BJ)": -0.1, "r²SCAN-D4": 4.7, "LC-ωPBE-D3(BJ)": 1.1}}, {"form": "[VO(C₂H₄O₇P₂)(H₂O)₂]²⁻", "spin": "doublet", "shape": "trigonal bipyramidal", "donors": {"phosphoryl O of C₂H₄O₇P₂": 2, "O": 1, "H₂O": 2}, "the_ligands'_movable_protons_are_on": {"alcohol O": 1}, "free_energy_above_it_with_no_outer_waters_kJ_per_mol": {"ωB97M-V": 15.0, "PBE0-D3(BJ)": 8.5, "r²SCAN-D4": 11.4, "LC-ωPBE-D3(BJ)": 9.4}}], "B3LYP-D4_harmonic_wavenumbers_cm⁻¹": "51 74 86 110 123 133 169 175 184 191 207 212 220 222 232 244 245 256 268 277 289 301 311 328 334 363 375 378 410 423 457 484 513 522 536 546 554 560 641 652 718 790 800 851 856 919 948 966 993 1030 1072 1106 1129 1138 1169 1263 1320 1383 1434 1443 1578 1597 3040 3080 3122 3144 3291 3704 3745 3793 3797 3823", "B3LYP-D4_atoms_Å": "V 0.000 0.000 0.000; O 1.621 0.920 -0.747; P 2.891 0.399 -1.479; O 3.925 1.478 -1.650; O 2.486 -0.339 -2.766; C 3.531 -0.917 -0.323; C 4.926 -1.393 -0.718; O 3.622 -0.391 1.014; P 2.330 -2.322 -0.318; O 0.957 -1.729 0.040; O 2.290 -2.797 -1.847; O 2.749 -3.465 0.544; H 5.631 -0.550 -0.677; H 4.929 -1.801 -1.738; H 5.274 -2.177 -0.028; O 0.089 0.516 1.520; O -1.645 -0.963 -0.099; O -0.182 -0.279 -2.454; O -1.089 1.672 -0.752; H 2.799 0.073 1.237; H 2.307 -1.977 -2.428; H -1.522 -1.911 0.061; H -0.584 -1.133 -2.666; H 0.766 -0.341 -2.742; H -1.147 1.525 -1.714; H -2.009 1.713 -0.442", "its_clusters_with_outer_waters": [{"hydrogen_bonds_given_to_the_outer_waters": 4, "hydrogen_bonds_taken_from_them": 12, "ωB97M-V_charge_on_them_e": -0.43, "B3LYP-D4_bonds_to_the_centre_Å": {"phosphoryl O of C₂H₅O₇P₂": [1.985, 2.016], "O": [1.615], "OH": [1.911], "H₂O": [2.045, 2.551]}, "ωB97M-V_chemical_potential_less_that_with_no_outer_waters_kJ_per_mol": -45.5}], "the_first_cluster's_B3LYP-D4_atoms_Å": "V 0.000 0.000 0.000; O 1.088 1.116 -1.229; P 2.342 0.785 -2.067; O 3.029 2.062 -2.524; O 2.009 -0.193 -3.195; C 3.438 -0.141 -0.869; C 4.873 -0.251 -1.375; O 3.479 0.521 0.405; P 2.681 -1.811 -0.659; O 1.211 -1.588 -0.277; O 2.737 -2.417 -2.142; O 3.417 -2.714 0.279; H 5.320 0.752 -1.425; H 4.906 -0.696 -2.378; H 5.475 -0.870 -0.694; O 0.639 0.477 1.405; O -1.477 -1.122 0.461; O -0.598 -0.841 -2.333; O -1.433 1.417 -0.346; H 2.581 0.624 0.775; H 2.434 -1.685 -2.780; H -1.280 -2.064 0.592; H -0.737 -1.816 -2.313; H 0.269 -0.711 -2.778; H -1.296 2.055 -1.113; H -2.348 1.051 -0.437; O 2.146 -1.717 2.783; H 2.614 -2.135 2.035; H 1.617 -1.013 2.364; O -1.288 3.018 -2.434; H -0.390 3.338 -2.688; H -1.529 2.321 -3.089; O 2.146 -5.283 0.205; H 2.705 -4.478 0.258; H 1.258 -4.942 0.450; O 1.483 -4.913 -2.516; H 1.698 -5.204 -1.600; H 1.967 -4.066 -2.575; O -3.703 -0.093 -0.449; H -3.852 -0.379 -1.363; H -2.956 -0.669 -0.111; O 1.213 4.013 -3.118; H 1.902 3.337 -2.895; H 1.415 4.772 -2.550; O 5.030 1.865 -4.370; H 4.306 1.926 -3.700; H 5.590 1.143 -4.049; O -0.243 -3.810 0.537; H -0.652 -3.938 -0.344; H 0.373 -3.064 0.367; O 4.171 3.257 -0.277; H 4.081 2.420 0.218; H 3.795 2.998 -1.148; O -2.044 0.825 -3.950; H -1.607 0.154 -3.369; H -2.995 0.688 -3.826; O -0.921 -3.630 -2.195; H -0.098 -4.144 -2.404; H -1.626 -4.040 -2.718; O 5.058 -3.866 -2.917; H 4.735 -4.779 -2.955; H 4.272 -3.346 -2.653"}], "notes_on_the_results": {"doubts": ["[VO(H₂O)₅]²⁺: In a cluster with outer waters: It has an imaginary wavenumber of 115i cm⁻¹, which was counted as real, so it may not be a minimum."]}, "run_times": ["a search by a learned potential (OrbMol-v2, with a cheap continuum), with single points by B3LYP-D4 in C-PCM water in PySCF, 3 runs (3 to 20 atoms): 18 to 168 s each on 8 vCPUs (AMD EPYC, Intel Xeon).", "relaxation of the likeliest forms by B3LYP-D4 in C-PCM water, in PySCF, 8 runs (15 to 17 atoms): 122 to 757 s each on 8 vCPUs (AMD EPYC).", "a search by a learned potential (OrbMol-v2, with a cheap continuum), with single points and forces by B3LYP-D4 in C-PCM water in PySCF (17 atoms): 227 s on 8 vCPUs (AMD EPYC).", "relaxation of the likeliest forms by B3LYP-D4 in C-PCM water, in PySCF (3 atoms): 17 s on 4 vCPUs (AMD EPYC).", "vibrations by B3LYP-D4 in C-PCM water, in PySCF (3 atoms): 5 s on 4 vCPUs (AMD EPYC).", "def2-TZVPD single points in PySCF, in four functionals in SMD water, and in ωB97M-V also in C-PCM and a vacuum, 15 runs (3 to 17 atoms): 11 to 671 s each on 4 vCPUs (AMD EPYC, Intel Xeon).", "vibrations by B3LYP-D4 in C-PCM water, in PySCF, 7 runs (14 to 17 atoms): 173 to 351 s each on 16 vCPUs (AMD EPYC, Intel Xeon).", "a search of outer waters by a learned potential (OrbMol-v2, with a cheap continuum), 11 runs (51 to 62 atoms): 739 to 1,630 s each on 32 vCPUs (AMD EPYC, Intel Xeon).", "relaxation with outer waters by B3LYP-D4 in C-PCM water, in PySCF, 8 runs (51 to 53 atoms): 835 to 2,000 s each on 16 vCPUs (AMD EPYC, Intel Xeon).", "vibrations with outer waters by B3LYP-D4 in C-PCM water, in PySCF, 34 runs (51 to 62 atoms): 1,454 to 5,542 s each on 32 vCPUs (AMD EPYC, Intel Xeon).", "def2-TZVPD single points in PySCF, in three functionals in SMD water, 4 runs (53 atoms): 1,344 to 1,956 s each on 16 vCPUs (AMD EPYC, Intel Xeon).", "a search by a learned potential (OrbMol-v2, with a cheap continuum), with single points by B3LYP-D4 in C-PCM water in PySCF, 4 runs (15 to 17 atoms): 89 to 250 s each on 16 vCPUs (AMD EPYC, Intel Xeon).", "def2-TZVPD single points in PySCF, in three functionals in SMD water, 7 runs (51 to 62 atoms): 578 to 2,065 s each on 32 vCPUs (AMD EPYC, Intel Xeon).", "a search by a learned potential (OrbMol-v2, with a cheap continuum), with single points and forces by B3LYP-D4 in C-PCM water in PySCF, 3 runs (17 to 29 atoms): 165 to 3,811 s each on 16 vCPUs (AMD EPYC, Intel Xeon).", "relaxation of the likeliest forms by B3LYP-D4 in C-PCM water, in PySCF, 4 runs (26 to 29 atoms): 1,635 to 5,271 s each on 16 vCPUs (AMD EPYC, Intel Xeon).", "a search by a learned potential (OrbMol-v2, with a cheap continuum and a closed-shell stand-in for the centre), with single points and forces by B3LYP-D4 in C-PCM water in PySCF, 2 runs (29 atoms): 3,515 to 5,042 s each on 16 vCPUs (AMD EPYC, Intel Xeon).", "def2-TZVPD single points in PySCF, in four functionals in SMD water, and in ωB97M-V also in C-PCM and a vacuum, 16 runs (20 to 26 atoms): 929 to 1,739 s each on 8 vCPUs (AMD EPYC, Intel Xeon).", "vibrations by B3LYP-D4 in C-PCM water, in PySCF, 6 runs (23 to 26 atoms): 854 to 1,667 s each on 32 vCPUs (AMD EPYC, Intel Xeon).", "relaxation with outer waters by B3LYP-D4 in C-PCM water, in PySCF, 6 runs (59 to 62 atoms): 2,293 to 5,720 s each on 32 vCPUs (AMD EPYC).", "a search of outer waters by a learned potential (OrbMol-v2, with a cheap continuum), with a closed-shell stand-in for the centre, 3 runs (59 to 62 atoms): 1,065 to 1,873 s each on 32 vCPUs (AMD EPYC, Intel Xeon)."]}